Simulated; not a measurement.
{"formula": "SnTaNbO6", "space_group": "Cm", "property": "Seebeck coefficient against doping and temperature", "of": {"carriers": "electrons"}, "method": {"name": "Boltzmann equation at a constant relaxation time, on HSE06's bands with spin–orbit coupling, as our own script fitted them to its levels and r²SCAN's", "program": "The DFT code and BoltzTraP2 26.3.1", "known_error": "In our only tests with gaps over 1 eV in r²SCAN, on three oxides and TiCoSb, whose gaps reach 2.2 eV, it fell short of all 14 measured coefficients, typically by a third."}, "notes": ["BoltzTraP2 interpolated the bands from 448 k-points that symmetry leaves distinct, and misses further points near the edges by about 1 meV.", "Each mass is that of one parabolic band with as many electrons and the same conductivity or Seebeck coefficient.", "The values without an axis are for grains of all orientations side by side. In so low a symmetry the axes are the conductivity's principal ones, which are found anew at each doping and temperature.", "While one sign of carrier conducts, the coefficient depends on how the relaxation time changes with energy, and not on its length. The second set of values has scattering in proportion to the density of states, which in doped crystals missed measurements by more, nearly always falling short, and sometimes had the wrong sign.", "The highest power factor is sought among the dopings of 10¹⁷ to 10²¹ per cm³ that give the coefficient the carriers' own sign, and leave the Fermi level within 0.5 eV of the gap.", "Doping only moves the Fermi level in the static crystal's bands, which is crude at 10²¹ per cm³. Phonon drag and polarons are left out, and whether the crystal can be so doped or so heated isn't calculated.", "The remaining notes are on the crystal's structure and ground state.", "The gap in r²SCAN is typically 20 to 30% too narrow, by our tests."], "values": {"net_doping_per_cm3": [1e+18, 1e+19, 1e+20, 1e+21], "seebeck_coefficient_microvolt_per_K": {"300 K": [-550, -354, -170, -53], "600 K": [-649, -451, -258, -100], "900 K": [-707, -509, -314, -137]}, "seebeck_coefficient_with_scattering_by_density_of_states_microvolt_per_K": {"300 K": [-490, -294, -115, -26], "600 K": [-582, -384, -192, -46], "900 K": [-639, -441, -246, -73]}, "seebeck_coefficient_by_axis_microvolt_per_K": {"best conducting": {"300 K": [-553, -356, -173, -57], "600 K": [-653, -456, -263, -103], "900 K": [-710, -512, -317, -138]}, "second": {"300 K": [-544, -347, -162, -48], "600 K": [-637, -439, -247, -96], "900 K": [-700, -502, -307, -136]}, "third": {"300 K": [-557, -360, -177, -35], "600 K": [-652, -454, -259, -85], "900 K": [-704, -506, -309, -133]}}, "conductivity_over_relaxation_time_1e18_per_ohm_m_s": {"300 K": [0.024, 0.23, 2.2, 15], "600 K": [0.019, 0.19, 1.8, 14], "900 K": [0.015, 0.15, 1.5, 12]}, "conductivity_over_relaxation_time_by_axis_1e18_per_ohm_m_s": {"best conducting": {"300 K": [0.045, 0.45, 4.3, 32], "600 K": [0.038, 0.38, 3.6, 29], "900 K": [0.031, 0.3, 3.0, 24]}, "second": {"300 K": [0.021, 0.21, 1.9, 11], "600 K": [0.016, 0.16, 1.5, 10], "900 K": [0.012, 0.12, 1.1, 8.9]}, "third": {"300 K": [0.0046, 0.045, 0.44, 2.8], "600 K": [0.0039, 0.039, 0.38, 2.6], "900 K": [0.0031, 0.031, 0.3, 2.3]}}, "fermi_level_above_the_conduction_band_bottom_eV": {"300 K": [-0.1, -0.04, 0.03, 0.18], "600 K": [-0.27, -0.15, -0.02, 0.16], "900 K": [-0.46, -0.28, -0.1, 0.12]}, "conductivity_mass_in_electron_masses": {"300 K": [1.2, 1.2, 1.3, 1.8], "600 K": [1.5, 1.5, 1.5, 2.0], "900 K": [1.9, 1.9, 1.9, 2.4]}, "seebeck_mass_in_electron_masses": {"300 K": [1.6, 1.6, 1.6, 1.8], "600 K": [1.7, 1.7, 1.7, 1.8], "900 K": [1.7, 1.7, 1.8, 1.8]}, "highest_power_factor_over_relaxation_time_1e10_W_per_m_K2_s": {"300 K": 6.6, "600 K": 16, "900 K": 23}, "doping_at_that_power_factor_per_cm3": {"300 K": 2e+20, "600 K": 4e+20, "900 K": 6e+20}, "seebeck_coefficient_at_that_power_factor_microvolt_per_K": {"300 K": -139, "600 K": -153, "900 K": -169}, "gap_of_these_bands_eV": 3.1}, "structure": {"cell": {"a": 9.937, "b": 3.839, "c": 7.643, "beta": 113.42}, "sites": [["Sn", "2a", 0, 0, 0], ["Ta", "2a", 0.1856, 0, 0.6486], ["Nb", "2a", 0.8271, 0, 0.4028], ["O", "2a", 0.0358, 0, 0.7371], ["O", "2a", 0.3076, 0, 0.4664], ["O", "2a", 0.3534, 0, 0.8748], ["O", "2a", 0.7009, 0, 0.1607], ["O", "2a", 0.7088, 0, 0.5972], ["O", "2a", 1.0049, 0, 0.3827]], "relaxed_in": "r²SCAN", "starting_structure": "a calculated one, made by putting other elements into a structure from the Materials Project or the Crystallography Open Database and relaxing it with the learned potential PET-OMat"}, "ground_state": {"method": "r²SCAN", "program": "dft", "energy_above_hull_meV_per_atom": 86, "magnetic_order": "none"}, "notes_on_the_results": {"notes": ["The bands are r²SCAN's, corrected by a fit to HSE06's own levels at 60 k-points. Near the edges the fit misses a point that is left out of it by about 1 meV, on average.", "The bands have a gap of 3.10 eV, against a gap of 2.38 eV in r²SCAN with spin–orbit coupling.", "Within 0.3 eV of their bottom, the conduction bands have minima at the zone-boundary point k = (1, 0, −0.5) (one valley). Here k is in the reciprocal axes of the conventional cell. Valleys with a barrier of under 15 meV between them count as one."]}, "run_times": {"this_property": ["r²SCAN+SOC single point with band energies, 6 runs (9 atoms, 72 k-points): from 9 s (bands at 12 k-points) to 38 s (bands at 151 k-points) on 16 vCPUs, summing to 1.8 min.", "Gaussian-process model of a hybrid's correction to the bands, 3 runs: 2 to 3 s each on 4 vCPUs (AMD EPYC), summing to 8 s.", "HSE06+SOC single point with band energies, 2 runs (9 atoms, 30 k-points, light settings): 59 s (bands at 20 k-points) and 85 s (bands at 28 k-points) on 16 vCPUs.", "BoltzTraP2, band interpolation and Boltzmann transport (9 atoms, 8 bands, 448 irreducible k-points): 10 s on 4 vCPUs (AMD EPYC).", "BoltzTraP2, band interpolation and search for valleys (9 atoms, 8 bands, 448 irreducible k-points): 6 s on 4 vCPUs (AMD EPYC).", "Together these used 68 vCPU-minutes."]}}